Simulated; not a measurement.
{"formula": "Zr5MnSb3", "space_group": "P-62m", "property": "surface energy and work function", "of": {"face": "(0 0 0 1)", "terminations": ["half a plane of Zr, with Mn at 0.20 Å beneath it as cut", "half a plane of Zr, with Zr3Sb3 at 1.47 Å beneath it as cut"]}, "method": {"name": "r²SCAN on a slab", "program": "dft", "known_error": "In our r²SCAN tests on four faces of Fe and Ni, work functions were 0.25 to 1.0 eV too low, and Fe's mean surface energy matched measurement; other magnets' are untested."}, "notes": ["The surface stress is rough: in our test on one face of a metal, it went from 0.8 to 1.9 N/m with the mesh and the thickness.", "The moments are sizes, for each element's outermost atoms, however deep those lie. Each is within a sphere whose radius is about 0.4 of its atom's shortest bond, so a change in that bond at the face changes the value by that alone.", "The cut leaves half of one plane on each side, and a face that ends in a whole plane can have very different values.", "The cut breaks 21.4 Zr–Zr (2.89 to 3.75 Å), 18.4 Zr–Sb (3.05 to 3.10 Å) and 4.6 Zr–Mn (2.77 Å) bonds per nm², for the two new faces together.", "The slab's two sides differ, so its energy and stress are their means, and any pair of numbers is in the order of the terminations.", "The slab is bare and stoichiometric. A learned potential (PET-OMat) chose its cut and starting positions, from which r²SCAN relaxed it, with its middle held. A reconstruction may have been missed, and no other thickness was tried.", "The values leave out spin–orbit coupling.", "The remaining notes are on the crystal's structure and ground state.", "r²SCAN can give a metal moments that are too large, or that the real one lacks, and can choose the wrong order."], "values": {"mean_surface_energy_J_per_m2": 1.35, "work_function_eV": [3.34, 3.21], "mean_tensile_surface_stress_averaged_over_directions_N_per_m": 2.1, "outer_atoms_move_out_from_slab_middle_A": [{"Zr": -0.17}, {"Zr": -0.22}], "moment_within_spheres_of_topmost_atoms_μB": [{"Mn": 4.24}, {"Mn": 1.61}], "their_moment_within_spheres_in_the_crystal_μB": [{"Mn": 3.39}, {"Mn": 3.39}]}, "structure": {"cell": {"a": 8.689, "c": 5.826}, "sites": [["Zr", "3f", 0.2555, 0, 0], ["Zr", "3g", 0.7137, 0, 0.5], ["Zr", "4h", "1/3", "2/3", 0.2518], ["Mn", "2e", 0, 0, 0.2854], ["Sb", "3f", 0.6093, 0, 0], ["Sb", "3g", 0.3725, 0, 0.5]], "relaxed_in": "r²SCAN", "starting_structure": "a calculated one from the Materials Cloud three-dimensional crystals database, as copied in the data set Massive Atomic Diversity", "slab": {"atoms": 72, "thickness_A": 11.7, "surface_cell": {"a": 8.69, "b": 15.04, "gamma": 90.0}}}, "ground_state": {"method": "r²SCAN", "program": "dft", "energy_above_hull_meV_per_atom": 56, "magnetic_order": "antiferromagnetic"}, "notes_on_the_results": {"notes": ["The slab was started in the crystal's magnetic order, and no other was tried, but the spins of some Mn atoms near a face turned over. Some Mn atoms near a face lost over 1.5 μB. That may be real, but the run may also have settled in a higher state, which would make its values false.", "Another cut of this face gives 1.3 J/m², as the mean of its two sides.", "The remaining notes are on the crystal's structure and ground state.", "The crystal's relaxation began in space group P6_3/mcm with 18 atoms in the primitive cell, and didn't keep that symmetry.", "Against the structure on which the magnetic orders were first compared, the lowest one's relaxation shifts atoms by up to 0.21 Å."]}, "run_times": {"this_property": ["The learned potential PET-OMat, first guess at the structure, which DFT may not use (36 atoms): 9 s on 4 vCPUs (Intel Xeon).", "The learned potential PET-OMat, screening and relaxations of candidate slabs, 4 runs: from 8 s (at most 105 atoms) to 1.8 min (at most 96 atoms, 4 faces) on 16 vCPUs (AMD EPYC), summing to 4.0 min.", "r²SCAN relaxation in a fixed cell, 2 runs (72 atoms, spin-polarised, cell with vacuum): 8.4 min (15 k-points, 9 steps) and 29 min (16 k-points, 6 steps) on 16 vCPUs.", "r²SCAN relaxation in a fixed cell, 3 runs (72 atoms, spin-polarised, cell with vacuum): from 18 min (20 k-points, 17 steps) to 56 min (20 k-points, 18 steps) on 32 vCPUs, summing to 2.0 h.", "r²SCAN single point, 8 runs (spin-polarised): from 2.9 min (36 atoms, 324 k-points) to 48 min (72 atoms, 36 k-points, cell with vacuum) on 16 vCPUs, summing to 3.1 h.", "Together these used 123 vCPU-hours.", "These runs were for 5 cuts of its faces together."]}}